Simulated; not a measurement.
{"formula": "CaScAg4", "space_group": "Cmmm", "property": "relaxed structure and formation energy", "method": {"name": "r²SCAN", "program": "dft", "known_error": "On alloys and other crystals with few anions or none in our tests, it missed measured formation enthalpies by 0.05 eV per atom and volumes by 1.5% on average. Its competing phases and elements may have used any of our builds. Put on one zero, their energies agreed within 0.13 meV per atom in nine of ten, but about one magnetic run in fifty ended in another state."}, "notes": ["A learned potential took the relaxation's first steps, and DFT finished it. No distortion of lower symmetry was looked for, except any that an order of spins or orbitals brings, so the crystal may be unstable against one.", "The hull is built from a list of measured and predicted phases of these elements, in the same method. Most of those were relaxed by a learned potential and then loosely by DFT, which in a few left the potential's cell as it was.", "In our tests the cohesive energies of 22 transition metals missed by 0.4 eV per atom on average, and a compound carries its elements' errors in proportion.", "The states at the Fermi level are averaged over about 0.1 eV.", "A label such as Ag1 counts that element's sites, in the structure's order.", "The formation energy is relative to fcc Ca, hcp Sc (ferromagnetic in r²SCAN, unlike the real metal; the moments lower that metal by about 40 meV per Sc atom) and fcc Ag.", "Our list of phases has no other structure of this formula, so none was compared."], "structure": {"cell": {"a": 5.136, "b": 9.127, "c": 5.126}, "sites": [["Ca", "2a", 0, 0, 0], ["Sc", "2c", 0.5, 0, 0.5], ["Ag", "4i", 0, 0.334, 0], ["Ag", "4j", 0, 0.1745, 0.5]], "relaxed_in": "r²SCAN", "before_relaxation": {"source": "a calculated one from the Alexandria database", "space_group": "Cmmm", "cell": {"a": 5.198, "b": 9.157, "c": 5.184}, "sites": [["Ca", "2a", 0, 0, 0], ["Sc", "2c", 0.5, 0, 0.5], ["Ag", "4i", 0, 0.3349, 0], ["Ag", "4j", 0, 0.1734, 0.5]]}}, "values": {"formation_energy_eV_per_atom": -0.217, "energy_above_hull_meV_per_atom": 69, "cohesive_energy_eV_per_atom": 3.15, "band_gap_eV": 0.0, "states_at_fermi_level_per_eV_per_atom": 0.54, "unenhanced_sommerfeld_coefficient_mJ_per_K2_per_mol_of_atoms": 1.26, "density_g_per_cm3": 7.14, "volume_Å3_per_atom": 20.02, "magnetic_order": "none", "dimensions_of_bonding": 3, "is_polar": false, "nearest_neighbours_Å": {"Ag–Ag": 2.91, "Sc–Ag": 2.97, "Ca–Ag": 2.98}, "neighbours": {"Ca": "10 Ag (4 at 2.98, 4 at 3.02 and 2 at 3.05 Å)", "Sc": "10 Ag (2 at 2.97, 4 at 2.98 and 4 at 3.02 Å)", "Ag1": "5 Ag (2 at 2.95, 2 at 2.99 and 1 at 3.03 Å), 2 Sc at 2.98 Å and 3 Ca (2 at 2.98 and 1 at 3.05 Å)", "Ag2": "5 Ag (2 at 2.91, 2 at 2.95 and 1 at 3.19 Å), 3 Sc (1 at 2.97 and 2 at 3.02 Å) and 2 Ca at 3.02 Å"}, "shortest_distances_of_other_pairs_Å": {"Ca–Sc": 3.63}, "lowest_mixture_of_other_formulas": [{"formula": "CaAg2", "space_group": "Imma", "share_of_atoms": 0.5, "formation_energy_eV_per_atom": -0.28, "structure_is_from": "the Materials Project"}, {"formula": "ScAg2", "space_group": "I4/mmm", "share_of_atoms": 0.5, "formation_energy_eV_per_atom": -0.292, "structure_is_from": "the Materials Project"}], "energy_above_that_mixture_meV_per_atom": 69}, "notes_on_the_results": {"notes": ["No lower state came from starting with parallel or opposed spins."]}, "run_times": {"relaxation_and_ground_state": ["The learned potential PET-MAD, first guess at the structure, which DFT may not use (6 atoms): 12 s on 4 vCPUs (AMD EPYC).", "r²SCAN single point, 9 runs: from 7 s (6 atoms, 288 k-points, light settings) to 25 s (12 atoms, 144 k-points, spin-polarised, light settings) on 4 vCPUs (AMD EPYC), summing to 2.0 min.", "r²SCAN single point, 2 runs (12 atoms, 128 k-points, spin-polarised, light settings): 10 to 11 s each on 16 vCPUs (AMD EPYC).", "r²SCAN relaxation (6 atoms, 300 k-points, 5 steps): 15 s on 4 vCPUs (AMD EPYC).", "r²SCAN single point with band energies (6 atoms, 448 k-points, bands at 312 k-points): 10 s on 16 vCPUs (AMD EPYC).", "Together these used 18 vCPU-minutes."]}}